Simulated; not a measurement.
{"fragment": "HCN", "formula": "CHN", "face": "NbSi₂(10-12)", "about": "Part of a network of reactions for the thermal atomic layer deposition of NbSi2 on itself. The slab was cut from the crystal at rev-vdW-DF2's lattice (a = 4.810, c = 6.607 Å), and is 7.6 Å thick, with its lowest 52% of atoms held and Si outermost. In rev-vdW-DF2 it had the lowest surface energy, by only 1 to 3%, of 24 endings of 6 low-index faces that aren't polar, each in its smallest cell, at chemical potentials midway between those of the film's equilibria with its two neighbouring solids. In rev-vdW-DF2's tests of this slab with Cl, CO and an adatom, a finer k-mesh than the energies' moved an energy of adsorption by up to 0.006 eV (0.5%), a wider cell (where the site was the same) by 0.01 eV (1.0%), and more held layers by 0.03 eV (2.5%), where the percentages are of those energies' mean size.", "method": "Plane-wave PAW DFT. rev-vdW-DF2 made the structures and vibrations, from starts that learned potentials proposed, and r²SCAN+rVV10, optB88-vdW and RPBE are single points on those structures. optB88-vdW is close kin to rev-vdW-DF2, so their agreement shows little, and RPBE has no dispersion, so it binds large fragments too weakly. A star marks what is adsorbed. Each fragment is alone in its cell on a clean face, where a film that grows is crowded and rough. Energies are electronic, with no zero-point energy unless they say so. The slab is Nb27Si60, with its lowest 45 atoms held, in a cell of 1.53 nm² by 22.5 Å, with a dipole correction. Its k-mesh is 2×2 shifted for structures and 3×3 shifted for energies, which are extrapolated from a Gaussian smearing of 0.2 eV. Each energy had a search for lower electronic states. rev-vdW-DF2's also tested for a magnet, and the other methods have spin only where it found one. Free molecules and solids were relaxed in rev-vdW-DF2 too, in cells and meshes of their own, and each method has one cutoff for them and the slab. Atoms count as bonded within 1.22 times the sum of their covalent radii plus 0.1 Å, and hollows of different stacking aren't told apart. Wavenumbers are with the slab held still, so by the reduced mass the stretch of a bond to one of its atoms is too low, by up to about half where that atom is much the lighter.", "search": "The learned potential PET-MAD relaxed 40 starts, which were made by docking it at random sites. It then tried 16 changes to the lowest. Another learned potential relaxed 96 more starts. DFT relaxed 5 of the proposed structures.", "known_errors": ["Against 9 binding energies of H, O and small molecules on Ru, Rh and Ir, derived from measurements, the mean absolute error was 0.33 eV (29% of the mean size) in rev-vdW-DF2, 0.49 (43%) in r²SCAN+rVV10, 0.33 (29%) in optB88-vdW and 0.29 (25%) in RPBE. In rev-vdW-DF2, all of them were too strong. RPBE's error is mostly that of NH₃ and two alkanes, which it binds too weakly or not at all. In rev-vdW-DF2, 7 differences between them of over 0.2 eV (0.61 on average) were 25% off, and 100% had the right sign. So rev-vdW-DF2 missed our pass mark (0.2 eV and 25%, with differences under 50% off and 85% right in sign). Trends between faces are barely tested. No measured case had a halogen, a precursor or a large ligand, or was on Mo or a compound.", "A random 75 early fragments were searched again, about three times as hard and from another seed. In rev-vdW-DF2 that found a state over 0.1 eV lower (3% of a mean formation energy) in 6 of them, by at most 0.8 eV. The larger ones among them had had about 50 to 65 starts on PET-MAD, where later ones have 112."], "adsorption_energy_eV": {"reaction": "HCN(g) → HCN*", "rev-vdW-DF2": -2.18, "r²SCAN+rVV10": -2.31, "optB88-vdW": -2.12, "RPBE": -1.36, "range": "0.95 eV, 48% of their mean size (0.19 eV without RPBE)", "signs": "agree"}, "formation_energy_eV": {"reaction": "CH4(g) + NH3(g) → HCN* + 3 H2(g)", "rev-vdW-DF2": 1.03, "r²SCAN+rVV10": 1.28, "optB88-vdW": 0.97, "RPBE": 1.84, "range": "0.87 eV, 68% of their mean size (0.31 eV without RPBE)", "signs": "agree"}, "desorption": {"about": "Whole, by detailed balance with an ideal gas, assuming that every collision sticks with no barrier, on 15 sites a nm². It may react sooner. The adsorbate's atoms vibrate harmonically on a rigid slab, with imaginary modes and those under 50 cm⁻¹ raised to that, which understates the entropy of what is loosely bound.", "°C": [200, 300, 400], "rev-vdW-DF2_zero_point_change_on_adsorbing_eV": 0.09, "free_energy_of_adsorption_at_10_Pa_eV": {"rev-vdW-DF2": [-0.87, -0.6, -0.34], "r²SCAN+rVV10": [-1.0, -0.73, -0.46], "optB88-vdW": [-0.81, -0.55, -0.28], "RPBE": [-0.05, 0.21, 0.48]}, "log10_rate_constant_per_s": {"rev-vdW-DF2": [-5.1, -1.2, 1.6], "r²SCAN+rVV10": [-6.4, -2.3, 0.6], "optB88-vdW": [-4.5, -0.7, 2.0], "RPBE": [3.6, 6.0, 7.7], "range": [10.0, 8.3, 7.1], "range_without_RPBE": [1.9, 1.6, 1.4]}}, "in_rev-vdW-DF2": {"bonded": "C to 1 Nb and 1 Si; N to 1 Nb and 2 Si", "bonds_to_the_slab_Å": {"C1–Si(s)": [1.87], "C1–Nb(s)": [2.37], "N3–Si(s)": [1.82, 1.9], "N3–Nb(s)": [2.28]}, "own_bonds_Å": {"C1–H2": 1.1, "C1–N3": 1.4}, "bader_charge_e": -2.19, "bader_charges_e": {"C1": -0.48, "H2": 0.05, "N3": -1.76}, "work_function_eV": {"clean": 4.98, "with_it": 4.82}, "d_band_centre_of_the_bonded_atoms_when_clean_eV": 0.59, "largest_move_of_a_slab_atom_Å": 0.48, "wavenumbers_cm-1": "314 409 455 520 632 721 1089 1227 3009", "poses_and_their_eV_above_it_on_the_structures_mesh": [["C to 1 Nb and 1 Si; N to 1 Nb and 2 Si", 0.0], ["C to 1 Nb and 1 Si; N to 2 Nb and 1 Si", 0.25], ["C to 2 Nb; N to 2 Nb and 1 Si", 0.32], ["C to 1 Nb and 1 Si; N to 2 Nb", 0.37], ["C to 1 Nb and 1 Si; N to 1 Nb and 1 Si", 0.55]], "structure_Å": "C1 0.00 0.00 0.61; H2 0.56 0.53 1.38; N3 -1.23 0.57 0.25; Nb(s) 0.07 0.88 -1.59; Si(s) 0.78 -1.43 -0.30; Si(s) -2.54 -0.32 -0.66; Si(s) -1.44 2.45 0.07"}, "run_times": ["a search for a fragment's poses with the learned potential PET-MAD (90 atoms): 208 s on 16 vCPUs (Intel Xeon).", "relaxations with a learned potential, and not DFT (90 atoms): 9 s on one shared H100.", "rev-vdW-DF2 relaxation of a slab, 6 runs (87 to 90 atoms): 33 to 77 s each on 16 vCPUs (AMD EPYC).", "rev-vdW-DF2 single point on a slab, with a search for lower electronic states, 3 runs (87 to 90 atoms): 16 to 552 s each on 16 vCPUs (AMD EPYC, Intel Xeon).", "r²SCAN+rVV10 single point on a slab, with a search for lower electronic states, 2 runs (87 to 90 atoms): 126 to 135 s each on 16 vCPUs (AMD EPYC).", "optB88-vdW single point on a slab, with a search for lower electronic states, 2 runs (87 to 90 atoms): 36 to 50 s each on 16 vCPUs (AMD EPYC).", "RPBE single point on a slab, with a search for lower electronic states, 2 runs (87 to 90 atoms): 31 to 36 s each on 16 vCPUs (AMD EPYC).", "rev-vdW-DF2 force constants of an adsorbate by finite differences in the DFT code (90 atoms): 347 s on 16 vCPUs (AMD EPYC)."]}